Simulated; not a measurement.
{"formula": "La2TeI2", "space_group": "R-3m", "property": "plasma frequency and Fermi velocity", "method": {"name": "r²SCAN+rVV10", "program": "The DFT code and BoltzTraP2 26.3.1", "known_error": "In our tests on 28 metals, its plasma frequencies missed the measured ones by 13% in the median and were mostly too high, most of all in the magnets Fe and FeSn, at 1.7 and 2.6 times the measured."}, "notes": ["BoltzTraP2 interpolated the bands from 2317 irreducible k-points. The sums over the Fermi surface are at 300 K, without spin–orbit coupling. The plasma frequency is Drude's, unscreened. All electrons are taken to have one mean free path λ, which isn't calculated. Correlations that make electrons heavier are left out."], "structure": {"cell": {"a": 4.517, "c": 32.745}, "sites": [["La", "6c", 0, 0, 0.3876], ["Te", "3a", 0, 0, 0], ["I", "6c", 0, 0, 0.2172]], "relaxed_in": "r²SCAN+rVV10", "starting_structure": "a calculated one from the Materials Project"}, "values": {"plasma_frequency_eV": 2.68, "rms_fermi_velocity_1e5_m_per_s": 4.55, "resistivity_times_mean_free_path_1e-16_ohm_m2": 33.5, "lowest_plasma_frequency_eV": 0.22, "highest_plasma_frequency_eV": 3.28, "resistivity_times_mean_free_path_along_best_axis_1e-16_ohm_m2": 22.4, "resistivity_times_mean_free_path_along_worst_axis_1e-16_ohm_m2": null}, "ground_state": {"method": "r²SCAN+rVV10", "program": "dft", "energy_above_hull_meV_per_atom": 0, "magnetic_order": "none"}, "notes_on_the_results": {"notes": ["The plasma frequency is 3.28 eV in the ab plane and 0.22 along c, with a root mean square of 2.68. On their own k-mesh, these sums have 0.51 states per eV and atom at the Fermi level.", "The resistivity times λ is 22.4 × 10⁻¹⁶ Ω m² in the ab plane and 3300 along c, with a harmonic mean of 33.5. A product of over 999 isn't given as a value, since it is only rough, and the k-mesh's noise can make it far too low."]}, "run_times": {"this_property": ["r²SCAN+rVV10 single point with band energies (5 atoms, 338 k-points, bands at 49 k-points): 21 s on 4 vCPUs (AMD EPYC).", "r²SCAN+rVV10 single point with band energies, 8 runs (5 atoms, 338 k-points): from 8 s (bands at 130 k-points) to 43 s (bands at 2,317 k-points) on 16 vCPUs (AMD EPYC), summing to 2.3 min.", "BoltzTraP2, band interpolation and Boltzmann transport, 5 runs (5 atoms, 3 bands): from 2 s (49 irreducible k-points) to 27 s (2,317 irreducible k-points) on 4 vCPUs (AMD EPYC), summing to 40 s.", "Together these used 40 vCPU-minutes."]}}